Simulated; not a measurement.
{"formula": "Ti(SO4)2", "space_group": "R3", "property": "large polarons", "method": {"name": "r²SCAN, by Fröhlich's model and Feynman's solution of it, from the band masses, the Born charges and the vibrations at Γ", "program": "dft", "known_error": "In our tests on six simple semiconductors and halides, the electrons' coupling lay within 20% of the value that follows from measurements in five (listed by Devreese, arXiv:cond-mat/0004497) and was half of it in CuCl (whose measured phonon we took from memory), and holes, edges of d or f bands and compounds of Pb, Bi or Po weren't tested."}, "notes": ["Masses are in electron masses, at the polar phonons' energy from each band edge, and α is the Fröhlich coupling. The model leaves out short-range forces, which can trap a carrier whatever its α.", "Here k is in the reciprocal vectors of the cell that is given.", "The remaining notes are on the crystal's structure and ground state.", "The gap in r²SCAN is typically 20 to 30% too narrow, by our tests."], "caution": "Some of these results are doubtful; see the notes after them.", "structure": {"cell": {"a": 8.34, "c": 22.113}, "sites": [["Ti", "3a", 0, 0, 0], ["Ti", "3a", 0, 0, 0.2105], ["Ti", "3a", 0, 0, 0.4967], ["S", "9b", 0.0109, 0.2835, 0.1045], ["S", "9b", 0.0491, 0.6706, 0.272], ["O", "9b", 0.0066, 0.1866, 0.4425], ["O", "9b", 0.0214, 0.8193, 0.5482], ["O", "9b", 0.052, 0.2055, 0.1595], ["O", "9b", 0.0753, 0.2178, 0.0513], ["O", "9b", 0.082, 0.5091, 0.4341], ["O", "9b", 0.1571, 0.7031, 0.9234], ["O", "9b", 0.1773, 0.7477, 0.3201], ["O", "9b", 0.1847, 0.7375, 0.6179]], "relaxed_in": "r²SCAN", "starting_structure": "a calculated one from the Materials Project"}, "values": {"electron_frohlich_coupling": null, "electron_polaron_binding_meV": null, "electron_polaron_mass_m_e": null, "hole_frohlich_coupling": 11.1, "hole_polaron_binding_meV": null, "hole_polaron_mass_m_e": null, "mean_longitudinal_polar_phonon_meV": 84}, "ground_state": {"method": "r²SCAN", "program": "dft", "energy_above_hull_meV_per_atom": 13, "magnetic_order": "none"}, "notes_on_the_results": {"notes": ["ε∞ is 3.47 and ε₀ is 15.3, and 1/ε∞ − 1/ε₀, as a mean over directions, is 0.223. The longitudinal polar modes that screen most lie between 50 and 137 meV.", "Electrons, at the zone-boundary point k = (0, 0.5, 1): the conductivity mass is 8.4, and α uses ⟨√m⟩² = 10. Summed over the polar modes, α is 9.36, and with a mean phonon of 84 meV the length √(ħ/2mω) is 2.1 Å. The polaron is bound by 1020 meV, and its mass is 1300. With the band's anisotropy, the coupling is taken to add to the polaron's mass as α = 10.69 would in a round band. By direction and band, the masses run from about 4.7 to 22 or more, so one mass stands for them only roughly. The polaron's binding and mass are unsure, since so strongly coupled a carrier may well trap itself and hop, which a large polaron's model doesn't describe. None of these numbers for the electrons counts as a value, since in r²SCAN another valley at a point near k = (0, 0, 1.48), or a flat stretch of the band, lies within 0.05 eV of their edge, and the model leaves that out.", "Holes, at a point near k = (0, 0, 0.37): the conductivity mass is 13, and α uses ⟨√m⟩² = 14. Summed over the polar modes, α is 11.12, and with a mean phonon of 84 meV the length √(ħ/2mω) is 1.8 Å. The polaron is bound by 1350 meV, and its mass is 3100. The polaron's binding and mass count as no value, since so strongly coupled a carrier may well trap itself and hop, which a large polaron's model doesn't describe.", "The remaining notes are on the crystal's structure and ground state.", "The crystal lies 13 meV per atom above another structure of this formula, one from our own calculations in space group P-3."]}, "run_times": {"this_property": ["r²SCAN DFPT Γ-point phonons, permittivity and Born charges with their ground state (33 atoms, 50 k-points, further k-points of its own for the field's response): 3.7 min on 16 vCPUs (Intel Xeon).", "r²SCAN single point with band energies, 2 runs (33 atoms, 25 k-points): 1.7 min (bands at 189 k-points) and 2.2 min (bands at 133 k-points) on 16 vCPUs (Intel Xeon).", "r²SCAN single point with band energies, 3 runs (33 atoms, 25 k-points, bands at 3 k-points): 24 to 28 s each on 4 vCPUs (Intel Xeon), summing to 77 s.", "Together these used 2.1 vCPU-hours."]}}